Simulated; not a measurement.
{"formula": "C10H9ClN2O6", "space_group": "P-1", "property": "Bader charges", "method": {"name": "r²SCAN+rVV10, with Bader's analysis of the density", "program": "our DFT code", "known_error": "In our tests on over 100 crystals, our DFT code's and VASP's mean charges of an element differed by 0.01 e in the median, and by about 0.3 e at most, in perchlorates, where our DFT code's match a calculation with all the electrons."}, "notes": ["Sites are numbered by element in the order of the structure's list, and are given only where an element's atoms differ by 0.05 e or more.", "A Bader charge is not an oxidation state: in a salt it's usually smaller, and in an alloy it also counts how the atoms share the space.", "Our own script averages the atoms' charges, and gives any maximum of the density on a bond between two like atoms of a non-metal or metalloid to those atoms.", "The remaining notes are on the crystal's structure and ground state.", "In a crystal of molecules, the gap in r²SCAN+rVV10 was typically 35 to 45% narrower than by G₀W₀ in our tests."], "structure": {"cell": {"a": 4.543, "b": 10.67, "c": 12.772, "alpha": 68.53, "beta": 87.44, "gamma": 90.54}, "sites": [["C", "2i", 0.0464, 0.1692, 0.1374], ["C", "2i", 0.0419, 0.0256, 0.6979], ["C", "2i", 0.1054, 0.0338, 0.1971], ["C", "2i", 0.155, 0.761, 0.8217], ["C", "2i", 0.1571, 0.5657, 0.1973], ["C", "2i", 0.2254, 0.4474, 0.3012], ["C", "2i", 0.2468, 0.9601, 0.6553], ["C", "2i", 0.3074, 0.8269, 0.7188], ["C", "2i", 0.3562, 0.4869, 0.3915], ["C", "2i", 0.4616, 0.2404, 0.3267], ["H", "2i", -0.0172, 0.6233, 0.2184], ["H", "2i", 0.0326, 0.3805, 0.3353], ["H", "2i", 0.0837, 0.5321, 0.1315], ["H", "2i", 0.1948, 0.6565, 0.871], ["H", "2i", 0.1957, 0.5429, 0.4218], ["H", "2i", 0.352, 0.6316, 0.1648], ["H", "2i", 0.3572, 0.0124, 0.5736], ["H", "2i", 0.4156, 0.3986, 0.4624], ["H", "2i", 0.4487, 0.4479, 0.6428], ["O", "2i", 0.139, 0.2522, 0.6428], ["O", "2i", 0.2368, 0.1893, 0.9612], ["O", "2i", 0.2191, 0.8132, 0.4342], ["O", "2i", 0.2825, 0.3601, 0.0139], ["O", "2i", 0.3068, 0.1804, 0.4105], ["O", "2i", 0.4449, 0.3699, 0.2636], ["N", "2i", 0.0188, 0.8332, 0.3704], ["N", "2i", 0.2013, 0.2448, 0.029], ["Cl", "2i", 0.3503, 0.9431, 0.1507]], "relaxed_in": "r²SCAN+rVV10", "starting_structure": "a measured one from the Crystallography Open Database"}, "values": {"mean_charges_e": {"C": 0.29, "H": 0.07, "O": -0.7, "N": 0.41, "Cl": -0.12}, "charges_of_unlike_sites_e": {"C1": 0.26, "C2": 0.26, "C3": 0.16, "C4": 0.03, "C5": -0.01, "C6": 0.41, "C7": 0.06, "C8": 0.02, "C9": -0.02, "C10": 1.69, "H1": 0.04, "H2": 0.05, "H3": 0.02, "H4": 0.15, "H5": 0.04, "H6": 0.04, "H7": 0.18, "H8": 0.05, "H9": 0.03, "O1": -0.45, "O2": -0.46, "O3": -0.44, "O4": -0.46, "O5": -1.22, "O6": -1.14}, "mean_basin_volumes_Å3": {"C": 8.8, "H": 6.3, "O": 16.3, "N": 6.8, "Cl": 28.6}}, "ground_state": {"method": "r²SCAN+rVV10", "program": "our DFT code", "energy_above_hull_meV_per_atom": 486, "magnetic_order": "none"}, "run_times": {"this_property": ["Our DFT code, r²SCAN+rVV10 single point with Bader charges (56 atoms, 72 k-points): 63 s on 16 vCPUs (Intel Xeon)."]}}